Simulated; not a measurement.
{"material": "amorphous SiO₂/largely crystalline HfO₂ with an oxide layer of 75% Ba and 25% Rb", "family": "dipole layers between amorphous silica and largely crystalline hafnia", "design": {"dopant": "Ba", "codopant": "Rb", "share": 25}, "added_cations_1e14_per_cm2": {"Ba": 5.44, "Rb": 1.81}, "method": "Learned potentials made this structure. NEP89 quenched the two films, and PET-MAD relaxed them, and then, with every mass set to 25 u, melted the middle of the stack at 5000 K, held it at 3200 K for 4.5 ps, cooled it to 1400 K in 9 ps and then to 100 K, and relaxed it. r²SCAN at 500 eV (PAW, Γ point, dipole correction) then relaxed it for up to 12 steps, towards 0.12 eV/Å. Atoms tagged 0 stayed where the potentials put them, and those tagged 2 moved as one body. The undoped stacks' and crystalline oxides' values were calculated beforehand in the DFT code, with the same PAW files. A threshold shift is the vacuum step of a blank, which is the same stack with a layer of HfO₂, less this stack's.", "check_against_measurements": "This method missed its check: for six elements, differences between mean shifts were 0.32 V off, where 0.25 was allowed and predicting no change gives 0.44. That supports a large change's direction, and not its size. The other quantities are unchecked. No measured shift was compared for Ba. No measured shift was compared for Rb.", "limits": "There is no silicon channel, gate metal or fixed charge, and the layer was put at the interface by hand. The potentials have no explicit long-range electrostatics. PET-MAD's energies favour large dipoles more than r²SCAN's do, so it probably exaggerates differences between layers. The slab's free faces can set its gap. The melt's height is fixed by an assumed volume for each oxide, which the added thickness mostly repeats.", "note": "This is one small glass. Its step scatters from glass to glass by 0.6 to 1.2 V, depending on the layer, so only the mean of many is a prediction. A state's shares are as the DFT code divides it among the atoms, and another division would give other shares.", "zero_of_the_shifts": "The blank only adds HfO₂ to HfO₂, which should shift nothing, yet its vacuum step lies 0.26 ± 0.05 V from that of the stack with no layer, for an unknown cause. So the zero of these shifts is unsure by about that much, and those from the blank were mostly more negative than the measured ones.", "threshold_shift_of_all_cells_V": {"mean": -1.419, "standard_error": 0.091, "cells": 123, "mean_from_the_stack_with_no_layer": -1.155}, "r2SCAN": {"vacuum_step_hafnia_less_silica_eV": -0.369, "slab_gap_eV": 4.336, "highest_filled_state_shares": {"Si": 0.01, "O": 0.93, "Hf": 0.01, "Ba": 0.03, "Rb": 0.01}, "lowest_empty_state_shares": {"Si": 0.18, "O": 0.65, "Hf": 0.05, "Ba": 0.11, "Rb": 0.02}, "threshold_shift_V": -1.159, "largest_force_left_eV_per_angstrom": 0.259, "dopants": {"Ba": {"effective_coordination_number": 5.12, "oxygen_bond_angstrom": 2.669, "share_of_its_oxygens_on_Si": 0.25, "share_of_its_oxygens_on_Hf": 0.75}, "Rb": {"effective_coordination_number": 6.4, "oxygen_bond_angstrom": 2.768, "share_of_its_oxygens_on_Si": 0.85, "share_of_its_oxygens_on_Hf": 0.23}}, "Si_O_Si_bridges": 45, "oxygens_on_one_Si": 6, "O_O_bonds": 0}, "structure_from_the_learned_potentials": {"cell_angstrom": [10.5, 10.5, 30.0], "elements": "Si O O O O O O O O O Si O Si O O Si Si Si O O O O Si O O O O O Si O O Si O O O Si Si O O O O O O O O Si O Si O O Si Si Si O Si Si Si Si O O Si O O Si O O O Si O O Si O O O Hf Hf Hf O O Hf Hf O O O O Hf O O O Hf O O Hf O O O Hf O O Hf Hf Hf O Hf O O O O Hf O Hf O O O Hf Hf O O O O Hf O Hf O Hf O O O O Hf O O O O O O O Hf O O O O Hf Hf Ba O O Ba Ba Ba O O O Rb Rb O Ba Ba O", "tags": "101111111000101100001001001001001111110001001000101111111000110011000111211211111111222211121212121221211221222221112122212122121222112111211222111111111111111", "positions_angstrom": [[6.02, 3.798, 11.834], [1.604, 3.578, 8.778], [8.84, 1.868, 9.587], [10.278, 3.431, 11.027], [7.572, 3.259, 11.582], [8.52, 9.868, 10.169], [6.823, 9.212, 12.901], [5.741, 4.94, 10.677], [5.137, 10.232, 11.044], [5.848, 6.997, 9.141], [1.526, 3.075, 7.245], [8.261, 9.441, 5.514], [8.938, 2.487, 11.068], [1.726, 1.472, 7.18], [9.934, 6.63, 11.861], [0.198, 7.696, 12.825], [8.939, 3.014, 6.16], [4.393, 4.19, 7.187], [9.164, 0.213, 7.637], [5.529, 4.785, 6.128], [3.362, 1.398, 10.032], [5.599, 0.946, 6.342], [9.341, 0.075, 6.019], [10.084, 9.175, 12.375], [7.541, 5.536, 7.698], [2.897, 3.779, 6.581], [3.755, 5.968, 13.262], [0.413, 10.182, 5.757], [8.28, 0.438, 8.957], [1.805, 7.543, 12.444], [4.138, 5.215, 8.42], [7.196, 8.347, 6.146], [0.586, 5.54, 9.833], [4.274, 8.408, 12.616], [0.526, 0.049, 10.358], [9.688, 10.292, 11.271], [1.317, 9.348, 9.592], [5.897, 4.462, 13.325], [1.435, 9.415, 7.997], [3.192, 10.084, 6.109], [8.231, 4.339, 5.457], [9.266, 1.182, 12.016], [5.116, 2.912, 7.883], [6.744, 0.899, 8.672], [8.566, 6.711, 9.738], [7.1, 5.345, 6.138], [7.702, 2.66, 7.184], [7.386, 6.855, 8.642], [4.794, 0.155, 13.791], [7.171, 6.848, 5.458], [1.067, 4.047, 10.206], [4.792, 5.89, 9.743], [3.278, 2.399, 11.338], [4.859, 2.721, 11.643], [4.025, 10.405, 9.886], [10.111, 6.722, 10.25], [5.347, 9.697, 12.614], [1.708, 10.411, 6.741], [7.702, 8.119, 7.675], [9.097, 1.572, 5.368], [4.967, 5.485, 14.347], [3.691, 6.612, 10.687], [4.488, 10.1, 8.338], [6.295, 1.896, 7.481], [0.393, 8.052, 9.847], [2.519, 1.858, 12.6], [5.653, 8.899, 6.164], [4.717, 10.113, 6.729], [10.487, 3.394, 6.671], [4.079, 4.808, 15.5], [3.385, 7.148, 12.206], [2.815, 9.326, 10.198], [4.727, 5.932, 24.632], [1.124, 5.9, 20.999], [5.43, 9.426, 18.845], [6.166, 9.436, 23.105], [10.348, 2.515, 19.422], [1.358, 7.289, 18.838], [6.9, 7.983, 18.642], [7.928, 0.696, 20.51], [2.533, 7.505, 20.395], [0.25, 2.375, 16.197], [6.437, 2.404, 20.965], [5.236, 2.205, 17.173], [2.286, 5.934, 24.58], [0.916, 2.435, 23.1], [9.978, 9.434, 24.631], [5.051, 0.685, 22.814], [6.418, 3.964, 18.908], [5.323, 2.215, 19.154], [8.812, 9.369, 20.592], [10.3, 7.685, 22.817], [5.096, 0.722, 15.772], [5.052, 7.684, 22.818], [6.246, 9.38, 20.942], [10.302, 4.185, 22.816], [2.495, 0.78, 20.476], [2.286, 2.435, 24.573], [3.996, 8.132, 19.213], [8.832, 4.183, 24.209], [6.169, 2.434, 23.11], [7.679, 4.251, 20.443], [9.978, 5.934, 24.631], [7.559, 7.716, 20.54], [3.62, 5.733, 20.096], [5.052, 4.183, 22.817], [2.327, 0.682, 22.618], [3.058, 1.428, 15.666], [0.917, 5.935, 23.105], [2.286, 9.438, 24.578], [3.579, 4.182, 24.206], [7.537, 2.437, 24.587], [7.58, 4.18, 22.624], [4.133, 0.396, 19.469], [2.45, 4.273, 20.539], [10.41, 5.751, 18.962], [7.579, 0.69, 22.625], [1.177, 2.396, 21.013], [7.578, 7.684, 22.624], [4.727, 9.434, 24.629], [3.58, 0.683, 24.203], [9.125, 4.04, 18.852], [6.166, 5.933, 23.107], [3.636, 2.711, 20.179], [3.581, 7.683, 24.207], [7.536, 9.438, 24.578], [6.492, 5.927, 20.995], [2.329, 4.186, 22.619], [1.664, 9.447, 20.806], [8.831, 7.684, 24.208], [9.98, 2.433, 24.629], [10.3, 0.684, 22.813], [8.9, 6.201, 20.208], [8.963, 2.499, 20.888], [4.727, 2.432, 24.632], [9.197, 1.04, 18.794], [0.968, 9.753, 16.34], [1.507, 1.052, 16.772], [7.537, 5.935, 24.58], [1.402, 1.091, 18.798], [1.225, 4.128, 18.921], [2.329, 7.684, 22.623], [0.916, 9.434, 23.104], [8.832, 0.684, 24.208], [1.607, 7.294, 16.152], [5.963, 6.587, 14.927], [6.659, 0.661, 18.941], [10.092, 9.161, 18.458], [8.056, 2.593, 16.673], [5.151, 5.944, 17.896], [9.963, 6.54, 17.276], [10.387, 7.468, 14.339], [2.443, 3.842, 11.059], [7.268, 6.755, 12.277], [2.089, 10.123, 13.635], [5.039, 9.576, 16.857], [7.562, 8.67, 15.25], [2.09, 3.5, 14.371], [7.044, 0.672, 15.565]]}, "structure_after_r2SCAN": {"cell_angstrom": [10.5, 10.5, 30.0], "elements": "Si O O O O O O O O O Si O Si O O Si Si Si O O O O Si O O O O O Si O O Si O O O Si Si O O O O O O O O Si O Si O O Si Si Si O Si Si Si Si O O Si O O Si O O O Si O O Si O O O Hf Hf Hf O O Hf Hf O O O O Hf O O O Hf O O Hf O O O Hf O O Hf Hf Hf O Hf O O O O Hf O Hf O O O Hf Hf O O O O Hf O Hf O Hf O O O O Hf O O O O O O O Hf O O O O Hf Hf Ba O O Ba Ba Ba O O O Rb Rb O Ba Ba O", "tags": "101111111000101100001001001001001111110001001000101111111000110011000111211211111111222211121212121221211221222221112122212122121222112111211222111111111111111", "positions_angstrom": [[6.094, 3.718, 11.734], [1.604, 3.578, 8.778], [8.882, 1.852, 9.565], [10.354, 3.368, 11.035], [7.658, 3.231, 11.542], [8.551, 9.851, 10.144], [7.032, 9.027, 12.651], [5.834, 4.874, 10.584], [5.232, 10.132, 10.947], [5.848, 6.997, 9.141], [1.526, 3.075, 7.245], [8.261, 9.441, 5.514], [9.014, 2.442, 11.054], [1.726, 1.472, 7.18], [10.029, 6.621, 11.87], [0.302, 7.667, 12.86], [8.939, 3.014, 6.16], [4.393, 4.19, 7.187], [9.164, 0.213, 7.637], [5.529, 4.785, 6.128], [3.324, 1.317, 10.156], [5.599, 0.946, 6.342], [9.341, 0.075, 6.019], [10.168, 9.134, 12.373], [7.541, 5.536, 7.698], [2.897, 3.779, 6.581], [3.842, 5.934, 13.341], [0.413, 10.182, 5.757], [8.28, 0.438, 8.957], [1.916, 7.484, 12.477], [4.138, 5.215, 8.42], [7.196, 8.347, 6.146], [0.576, 5.496, 9.835], [4.428, 8.305, 12.543], [0.556, 0.01, 10.362], [9.712, 10.233, 11.268], [1.346, 9.316, 9.592], [5.961, 4.366, 13.217], [1.435, 9.415, 7.997], [3.192, 10.084, 6.109], [8.231, 4.339, 5.457], [9.302, 1.132, 12.003], [5.116, 2.912, 7.883], [6.744, 0.899, 8.672], [8.592, 6.709, 9.723], [7.1, 5.345, 6.138], [7.702, 2.66, 7.184], [7.386, 6.855, 8.642], [5.074, 0.024, 13.654], [7.171, 6.848, 5.458], [1.116, 4.026, 10.221], [4.837, 5.845, 9.733], [3.327, 2.418, 11.402], [4.949, 2.648, 11.516], [4.043, 10.367, 9.898], [10.138, 6.704, 10.254], [5.554, 9.55, 12.473], [1.708, 10.411, 6.741], [7.702, 8.119, 7.675], [9.097, 1.572, 5.368], [5.168, 5.4, 14.28], [3.736, 6.501, 10.714], [4.488, 10.1, 8.338], [6.295, 1.896, 7.481], [0.438, 8.013, 9.827], [2.652, 2.043, 12.761], [5.653, 8.899, 6.164], [4.717, 10.113, 6.729], [10.487, 3.394, 6.671], [4.403, 4.73, 15.519], [3.486, 7.068, 12.218], [2.848, 9.261, 10.188], [5.528, 5.384, 24.444], [1.867, 5.376, 20.768], [6.119, 8.946, 18.632], [6.966, 8.887, 22.918], [11.069, 1.974, 19.208], [2.131, 6.795, 18.476], [7.563, 7.543, 18.396], [8.64, 0.122, 20.298], [3.204, 6.983, 20.153], [0.749, 1.968, 16.583], [7.163, 1.859, 20.791], [5.723, 1.892, 17.075], [3.086, 5.386, 24.393], [1.716, 1.886, 22.912], [10.778, 8.885, 24.444], [5.852, 0.136, 22.626], [7.15, 3.379, 18.727], [5.973, 1.687, 19.021], [9.606, 8.892, 20.409], [11.1, 7.136, 22.63], [5.531, 0.495, 15.62], [5.853, 7.134, 22.631], [7.048, 8.9, 20.708], [11.102, 3.636, 22.628], [3.214, 0.244, 20.342], [3.086, 1.886, 24.386], [4.721, 7.623, 19.03], [9.632, 3.634, 24.021], [6.969, 1.885, 22.922], [8.372, 3.541, 20.289], [10.778, 5.385, 24.444], [8.382, 7.231, 20.28], [4.354, 5.211, 19.921], [5.852, 3.634, 22.63], [3.128, 0.133, 22.43], [3.511, 1.217, 15.586], [1.717, 5.386, 22.918], [3.086, 8.889, 24.391], [4.38, 3.633, 24.018], [8.337, 1.888, 24.4], [8.38, 3.631, 22.437], [4.852, -0.124, 19.355], [3.175, 3.746, 20.364], [11.303, 5.184, 18.475], [8.38, 0.141, 22.437], [1.892, 1.865, 20.825], [8.379, 7.135, 22.436], [5.527, 8.884, 24.442], [4.38, 0.134, 24.016], [9.88, 3.635, 18.872], [6.966, 5.384, 22.92], [4.364, 2.162, 20.128], [4.381, 7.134, 24.019], [8.336, 8.889, 24.391], [7.514, 5.374, 20.738], [3.13, 3.637, 22.432], [2.401, 8.881, 20.655], [9.631, 7.135, 24.02], [10.78, 1.884, 24.441], [11.1, 0.135, 22.626], [9.876, 6.34, 19.313], [9.707, 1.896, 20.702], [5.527, 1.883, 24.444], [9.873, 0.498, 18.59], [1.532, 9.388, 16.084], [2.091, 0.594, 16.721], [8.337, 5.386, 24.393], [2.098, 0.471, 18.699], [2.034, 3.51, 18.714], [3.129, 7.135, 22.436], [1.717, 8.886, 22.916], [9.632, 0.135, 24.02], [2.399, 7.074, 15.75], [6.194, 6.518, 14.735], [7.346, 0.196, 18.69], [10.73, 8.59, 18.227], [8.615, 2.101, 16.671], [5.843, 5.45, 17.813], [11.311, 5.285, 16.564], [10.519, 7.438, 14.376], [2.525, 3.841, 11.003], [7.421, 6.541, 12.244], [2.317, 10.159, 13.404], [5.629, 9.317, 16.666], [7.914, 8.534, 15.022], [2.252, 3.449, 14.868], [7.448, 0.504, 15.255]]}, "run_times": ["melt and quench of 2 cells with the learned potential PET-MAD, 64 runs (159 atoms): 1,761 to 6,635 s each on 4 vCPUs (AMD EPYC, Intel Xeon).", "r²SCAN relaxation, 123 runs (159 atoms): 126 to 4,817 s each on 16 vCPUs (AMD EPYC, Intel Xeon).", "HSE06 single point, 4 runs (159 atoms): 655 to 1,001 s each on 16 vCPUs (Intel Xeon)."]}